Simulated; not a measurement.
{"formula": "SnH2F2", "space_group": "P2_1", "property": "effective masses", "method": {"name": "r²SCAN+rVV10 without spin–orbit coupling or phonons, as the bare bands' conductivity masses, averaged over each edge's carriers at 300 K", "program": "The DFT code and BoltzTraP2 26.3.1", "known_error": "In our tests against HSE06 with spin–orbit coupling, r²SCAN's mean masses were 8% off for the electrons of 12 semiconductors and 13% off for the holes of nine, which were mostly too light."}, "notes": ["The layers lie in the ab plane.", "A carrier's mass is the harmonic mean over directions.", "The distance to the next band is the least at one k-point, among the states within 0.1 eV of the edge.", "Spin–orbit coupling on its heavy atoms can change the masses markedly.", "Coordinates of k are in the reciprocal axes of the conventional cell.", "The remaining notes are on the crystal's structure and ground state.", "The gap in r²SCAN+rVV10 is typically 20 to 30% too narrow, by our tests."], "caution": "Some of these results are doubtful; see the notes after them.", "values": {"electron_mass_mₑ": 0.69, "electron_masses_by_direction_mₑ": {"at 4° from [101]": 0.44, "along b": 0.85, "at 4° from [10−1]": 1.1}, "electron_mass_within_layers_mₑ": 0.78, "electron_density_of_states_mass_mₑ": 0.85, "effective_density_of_conduction_states_at_300_K_per_cm3": 2e+19, "conduction_bottom_at": "zone-boundary point k = (0.5, 0, −0.5)", "distance_to_the_next_conduction_band_eV": 0.22, "hole_mass_mₑ": 1.5, "hole_masses_by_direction_mₑ": {"at 9° from [101]": 0.93, "along b": 1.6, "along [10−1]": 4.3}, "hole_mass_within_layers_mₑ": 1.6, "hole_density_of_states_mass_mₑ": 2.5, "effective_density_of_valence_states_at_300_K_per_cm3": 1e+20, "valence_top_at": "near k = (0.11, 0, −0.16)", "distance_to_the_next_valence_band_eV": 1.4}, "structure": {"cell": {"a": 5.17, "b": 4.761, "c": 5.933, "beta": 103.29}, "sites": [["Sn", "2a", 0.1928, 0, 0.3297], ["H", "2a", 0.356, 0.519, 0.9984], ["H", "2a", 0.4775, 0.527, 0.0945], ["F", "2a", 0.1175, 0.1614, 0.6312], ["F", "2a", 0.4045, 0.6869, 0.5361]], "relaxed_in": "r²SCAN+rVV10", "starting_structure": "a calculated one from the Alexandria database"}, "ground_state": {"method": "r²SCAN+rVV10", "program": "dft", "energy_above_hull_meV_per_atom": 22, "magnetic_order": "none"}, "notes_on_the_results": {"notes": ["HSE06 puts the valence top at Γ, so the holes' masses may differ from these.", "The remaining notes are on the crystal's structure and ground state.", "The crystal's relaxation moved far from the starting structure."]}, "run_times": {"this_property": ["r²SCAN+rVV10 single point with band energies, 5 runs (10 atoms, 60 k-points): from 8 s (bands at 109 k-points) to 13 s (bands at 320 k-points) on 16 vCPUs (Intel Xeon), summing to 51 s.", "r²SCAN+rVV10 single point with band energies (10 atoms, 60 k-points, bands at 1 k-point): 6 s on 4 vCPUs (Intel Xeon).", "BoltzTraP2, band interpolation and Boltzmann transport (10 atoms, 3 bands, 619 irreducible k-points): 7 s on 4 vCPUs (Intel Xeon).", "Together these used 14 vCPU-minutes."]}}